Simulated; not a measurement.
{"formula": "Ag(NO3)2", "space_group": "C2/c", "property": "orbital make-up of the electronic states", "method": {"name": "r²SCAN+rVV10, with Löwdin's projections of the states", "program": "our DFT code", "known_error": "In our tests on 61 crystals, our DFT code and VASP agreed within 0.05 eV on a centre and 1 point on a share nine times in ten, but another choice of orbitals often changes a share by 10 to 60% of itself, and typically moves a centre by 0.1 eV, or by 0.3 for an early metal's d and 0.7 for a metal's p."}, "notes": ["Our DFT code projects the states on free atoms' orbitals, made orthogonal by Löwdin's method, and our own script averages over energy, so counts and shares are approximate.", "A shell's centre is the mean energy of the middle 80% of its filled states, over all its element's atoms, and its marks are the means around their 10% and 90% points. Its count includes its share of the bonds, so a formally empty shell has one too.", "What a shell has below the lowest energy that is counted, as in the 2s bands of N, O and F, is left out, so its count can be short.", "Energies are from the valence-band top, and states are counted down to −12 eV. A shell may have gaps between its marks, so its centre is a mean and needn't be a level. Weight in a distant band can pull a mark far out, and the centre too.", "The shares of the highest filled and the lowest empty state are means over any states that are degenerate with them. Those within 0.3 eV can differ, since a flatter band nearby can outweigh that state.", "The rest of the states lies in shells that aren't named, such as most elements' outer s, or in no orbital, as between the atoms. Most metals' empty p shells aren't projected on, so their neighbours' counts and shares take in part of that weight.", "The remaining notes are on the crystal's structure and ground state.", "A non-collinear magnetic order, of which none was calculated, may be lower.", "Without a U, the gap in r²SCAN+rVV10 of a compound with moments on an open d shell can be several times too narrow.", "r²SCAN+rVV10 can choose the wrong magnetic order, or give one to a crystal that really has none."], "caution": "The crystal's structure or ground state is in some doubt; see the notes after the results.", "values": {"filled_shells": {"Ag 4d": {"electrons_per_atom": 9.5, "centre_eV": -2.86, "lower_mark_eV": -4.8, "upper_mark_eV": -1.3}, "N 2p": {"electrons_per_atom": 1.8, "centre_eV": -8.51, "lower_mark_eV": -8.9, "upper_mark_eV": -7.8}, "O 2p": {"electrons_per_atom": 4.4, "centre_eV": -4.02, "lower_mark_eV": -9.2, "upper_mark_eV": -1.2}}, "shares_within_0.3_eV_of_the_valence_band_top_percent": {"O 2p": 66, "Ag 4d": 30, "the rest": 3}, "shares_within_0.3_eV_of_the_conduction_band_bottom_percent": {"O 2p": 55, "Ag 4d": 42, "N 2p": 1, "the rest": 3}, "shares_of_the_highest_filled_state_percent": {"O 2p": 67, "Ag 4d": 28, "the rest": 4}, "shares_of_the_lowest_empty_state_percent": {"O 2p": 48, "Ag 4d": 46, "N 2p": 1, "the rest": 4}}, "structure": {"cell": {"a": 8.279, "b": 9.443, "c": 7.256, "beta": 120.66}, "sites": [["Ag", "4e", 0, 0.0916, 0.25], ["N", "8f", 0.2396, 0.3442, 0.2069], ["O", "8f", 0.1246, 0.0755, 0.6604], ["O", "8f", 0.1449, 0.3715, 0.0185], ["O", "8f", 0.2212, 0.237, 0.2975]], "relaxed_in": "r²SCAN+rVV10", "starting_structure": "a calculated one from the Alexandria database"}, "ground_state": {"method": "r²SCAN+rVV10", "program": "our DFT code", "energy_above_hull_meV_per_atom": 52, "magnetic_order": "antiferromagnetic"}, "notes_on_the_results": {"notes": ["The remaining notes are on the crystal's structure and ground state.", "The crystal's strongest bonds, judged by their lengths, formed layers before its relaxation, and now form a three-dimensional network.", "The crystal lies 52 meV per atom above another structure of this formula, one built by analogy with a form of PdN₂O₆, in space group P2_1/c."]}, "run_times": {"this_property": ["Our DFT code, r²SCAN+rVV10 single point with density of states (36 atoms, 60 k-points, 432-point k-mesh for the density of states, spin-polarised): 1.8 min on 16 vCPUs (AMD EPYC)."]}}